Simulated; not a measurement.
{"formula": "Ca3AgO4", "space_group": "Cmmm", "property": "magnetic ground state among collinear orders", "method": {"name": "r²SCAN", "program": "dft", "known_error": "On insulators without a U in our tests, it told rightly whether a magnet has a net moment or is an antiferromagnet in 124 of 135, missed measured ordered moments by 0.4 μB on average, and gave an order to 9 of 22 that really have none. Its competing phases and elements may have used any of our builds. Put on one zero, their energies agreed within 0.13 meV per atom in nine of ten, but about one magnetic run in fifty ended in another state."}, "notes": ["The moments are spins alone, and a site's is that within a sphere whose radius is about 0.4 of its atom's shortest bond.", "A label such as O1 counts that element's sites, in the structure's order."], "caution": "Some of these results are doubtful; see the notes after them.", "structure": {"cell": {"a": 6.83, "b": 9.195, "c": 3.449}, "sites": [["Ag", "2a", 0, 0, 0], ["Ca", "2b", 0.5, 0, 0], ["Ca", "4f", 0.25, 0.25, 0.5], ["O", "4h", 0.2713, 0, 0.5], ["O", "4i", 0, 0.2413, 0]], "relaxed_in": "r²SCAN", "starting_structure": "a calculated one from the Alexandria database"}, "values": {"magnetic_order": "antiferromagnetic", "kind_of_order_is_decided_in_this_method": true, "net_moment_μB_per_formula_unit": 0.0, "site_moments_μB": {"Ag": [0.37, -0.37], "O1": [0.13, -0.13], "O2": [0.16, -0.16]}, "list_of_orders": [{"order": "the ground state's order (spins opposed in none of the Ag–Ag pairs at 3.45 Å and half at 5.73 Å)", "energy_meV_per_magnetic_atom": -4.9}, {"order": "parallel spins", "energy_meV_per_magnetic_atom": 0}, {"order": "spins opposed in none of the Ag–Ag pairs at 3.45 Å and all at 5.73 Å", "energy_meV_per_magnetic_atom": 0.5}, {"order": "spins opposed in all of the Ag–Ag pairs at 3.45 Å and half at 5.73 Å", "energy_meV_per_magnetic_atom": 3.4}]}, "ground_state": {"method": "r²SCAN", "program": "dft", "energy_above_hull_meV_per_atom": 68}, "notes_on_the_results": {"notes": ["By their coarse meshes of k-points, the list's energies can be several meV off.", "Another structure of this formula, one from OQMD in space group Pm-3m, lies 61 meV per atom below the crystal.", "Spins are parallel out to 3.45 Å, and opposed in half of the Ag–Ag pairs at 5.73 Å and in half at 6.69 Å. The spins form alternating (110) layers, 5.5 Å apart.", "This is the lowest state found from nine collinear starts. The list's distances and energies, per Ag, are from rougher runs with fewer k-points, on the structure relaxed from parallel spins. With the two compared states relaxed and with the full k-points, this state lies 4.9 meV per Ag below parallel spins. The list leaves out further states, from +4.5 up. In the list, the states at 0 and +0.5 are metals.", "Without a U, the gap in r²SCAN of a compound with moments on an open d shell can be several times too narrow."]}}